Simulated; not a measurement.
{"material": "amorphous As₂₉Ag₂₂Ge₁₉Se₃₀", "nominal_atomic_percent": {"Ag": 22.0, "As": 29.0, "Ge": 19.0, "Se": 30.0}, "how_its_cells_were_made": "The learned potential PET-MAD-S 1.6 cooled 6 melts of about 100 atoms (starting temperature 900 to 1100 K) at 7.4 to 8.7 K/ps, under 1 GPa and with its pressure corrected to DFT's, to 45% of their starting temperature, and then to 300 K in a few ps. VASP, in r²SCAN+rVV10 without spin, then relaxed each glass's atoms and volume at 0 K. The melts were cooled under a load, which was chosen to bring six trial glasses near their measured densities. So fast a quench leaves more disorder than a real glass has, and the composition may really crystallise or unmix.", "cell": "Number 3 of 6. One cell's values scatter about the glass's.", "atoms_in_the_cell": {"Ag": 22, "As": 28, "Ge": 19, "Se": 30}, "structure": {"method": "A learned potential's quench, last relaxed in r²SCAN+rVV10 by our DFT code.", "cubic_cell_side_angstrom": 13.33, "positions_angstrom": {"Ag": [[1.32, 2.38, 8.64], [12.89, 7.71, 5.46], [11.58, 6.55, 7.72], [4.13, 9.92, 10.43], [4.35, 6.04, 0.69], [8.93, 5.06, 4.43], [7.37, 2.49, 9.67], [11.64, 5.03, 5.17], [5.98, 9.61, 12.81], [6.22, 8.65, 8.89], [0.23, 10.91, 12.06], [10.17, 10.91, 1.71], [6.27, 6.28, 10.57], [2.85, 12.6, 1.26], [9.01, 13.32, 2.87], [4.04, 1.11, 3.02], [8.38, 8.62, 6.75], [2.59, 4.56, 4.88], [3.93, 5.34, 9.17], [11.07, 12.46, 11.5], [3.41, 6.6, 6.66], [1.94, 8.57, 12.02]], "As": [[4.98, 3.38, 10.46], [6.73, 13.07, 1.62], [8.76, 1.54, 5.1], [7.15, 0.19, 10.87], [4.71, 3.54, 12.9], [6.14, 11.45, 5.88], [2.73, 1.0, 5.39], [6.9, 3.24, 7.25], [11.25, 9.93, 12.89], [9.21, 3.52, 6.46], [7.67, 11.09, 0.68], [0.3, 1.28, 4.54], [1.71, 5.87, 1.38], [8.86, 13.19, 7.01], [0.01, 6.51, 13.08], [1.12, 7.25, 3.35], [4.97, 11.99, 2.87], [2.5, 12.79, 7.4], [5.8, 0.96, 12.86], [6.32, 1.84, 5.31], [3.74, 8.85, 7.89], [0.51, 9.5, 2.53], [12.07, 2.91, 13.32], [5.66, 11.96, 9.72], [9.75, 11.23, 5.76], [11.27, 5.29, 0.4], [2.0, 10.18, 0.72], [7.23, 11.03, 8.05]], "Ge": [[11.39, 10.56, 7.49], [1.51, 9.47, 8.62], [10.62, 7.06, 2.15], [7.03, 5.64, 0.75], [5.72, 5.4, 7.09], [3.84, 10.85, 6.49], [10.17, 5.85, 11.45], [8.71, 11.85, 11.93], [1.45, 5.78, 9.26], [3.36, 7.82, 4.37], [10.79, 0.87, 8.2], [12.37, 8.39, 1.01], [6.2, 3.83, 3.81], [12.43, 13.11, 1.27], [11.41, 4.14, 8.75], [4.39, 10.02, 1.37], [9.63, 8.2, 12.29], [0.8, 3.45, 1.43], [3.13, 1.62, 10.36]], "Se": [[4.5, 7.69, 11.8], [6.41, 5.99, 4.79], [11.08, 11.99, 3.91], [13.2, 0.34, 12.35], [1.88, 11.32, 10.06], [6.65, 9.33, 4.99], [0.34, 7.9, 10.0], [10.14, 2.32, 10.0], [10.35, 8.67, 8.46], [0.05, 4.05, 10.3], [4.06, 3.7, 2.83], [8.03, 4.8, 11.98], [2.4, 3.13, 12.71], [4.89, 7.92, 2.46], [4.54, 0.39, 8.43], [7.98, 3.83, 2.16], [0.72, 5.72, 6.91], [3.19, 2.85, 6.83], [7.56, 6.45, 8.29], [1.16, 0.99, 2.24], [12.37, 2.34, 7.16], [7.97, 9.54, 11.09], [12.04, 12.32, 9.01], [8.47, 7.75, 1.2], [10.35, 7.31, 4.52], [0.19, 3.65, 3.98], [3.84, 13.17, 12.23], [10.9, 1.74, 1.68], [2.85, 10.26, 4.43], [0.22, 10.06, 6.57]]}}, "density": {"method": "The volume that VASP's r²SCAN+rVV10 gave after the learned potential's quench.", "known_error": "It was about 4% under the measured density in 32 chalcogenide glasses and films.", "g_per_cm3": 5.76}, "thermal_conductivity": {"method": "Calculated by the harmonic theory of Allen and Feldman, in r²SCAN+rVV10 without spin, by our plane-wave PAW DFT code. That relaxed the cell's atoms again at its volume, to 0.003 eV/Å, and found its force constants by perturbation theory, at 420 eV and Γ. They were interpolated to 4×4×4 wavevectors. The long-ranged forces of the Born charges are left out in this cell, where the filled and empty levels at that k-point, which may be a defect's, lie within 0.5 eV, and the levels there are smeared by 0.05 eV. A mode's diffusivity sums its couplings to the others by the heat flux, and we gave that sum's delta function a Gaussian's standard deviation of 0.41 meV, which is four spacings of the lower half of the modes. The modes have Bose–Einstein statistics, and the structure is frozen at every temperature. Anharmonicity, the long free paths of sound waves, any electrons' heat and a film's interfaces are left out.", "known_error": "It usually reads low, and it failed its check on changes. For about 35 chalcogenide glasses and films at room temperature, it gave a median of about 0.75 of the measured value, and 0.6 to 1.15 for eight in ten. Most bulk selenides read about 0.7, as did Ge₂Sb₂Te₅, the best-measured film, while one laboratory's films and two Te-rich glasses mostly read high. It followed the changes among bulk Ge–Ga–Se glasses, but among like tellurides it did worse than assuming none. Other temperatures are unchecked, and many such glasses soften or crystallise below 600 K.", "at_300_k_w_per_m_k": 0.212, "along_x_y_and_z_at_300_k_w_per_m_k": [0.215, 0.222, 0.2], "by_temperature_w_per_m_k": {"100 K": 0.19, "150 K": 0.203, "200 K": 0.208, "250 K": 0.211, "300 K": 0.212, "400 K": 0.214, "500 K": 0.214, "600 K": 0.215}}, "run_times": ["r²SCAN+rVV10 relaxation, perturbation theory and Allen–Feldman sums in our DFT code (99 atoms): 2,877 s on 16 vCPUs (AMD EPYC)."]}